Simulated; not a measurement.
{"subject": "Segregation of H as an interstitial to the coincidence interface of B20 CoSi(001) with Ta-terminated WC-type TaN(0001)", "series": ["Guests as interstitials at the coincidence interface of B20 CoSi(001) with Ta-terminated WC-type TaN(0001), in which the guest changes", "H as an interstitial at the interfaces of CoSi (B20), in which the other material or the faces that meet changes"], "method": "Plane-wave PAW r²SCAN, at a cutoff of 510 eV, with no spin–orbit coupling, zero-point energy or entropy. The periodic cell has 307 sites and one guest for every 1.54 nm² of the interface, 8.8 Å from its images. Its size is fixed, and its second interface, whose atoms are held, is 11.5 Å away across the CoSi. The learned potential PET-MAD proposed forms at the interface from 66 starts. r²SCAN relaxed 7 of those forms, mostly the likeliest to be lowest. The perfect crystal, in a cell of 128 sites, was searched likewise. Throughout, the perfect crystal included, the guest is an added atom. It may prefer another sort of site, which isn't compared here. A guest beside a vacancy wasn't tried, and a large one may lie lower there. Nor was it tried on the sites of the TaN or inside that, where it may lie lower. Relaxations ran to 0.015 eV/Å, looser than the program's default, on 3 k-points with a Gaussian smearing of 0.25 eV. Each energy is a single point on 18 k-points, at a smearing of 0.15 eV, with a search for lower electronic states, extrapolated to no smearing. In those the program solves a few k-points and interpolates to the rest, which isn't its default, and the search's trials take a coarser mesh. The other cells' meshes are about as dense. The other methods are such single points on r²SCAN's lowest structures, scaled to their own volume of CoSi: PBEsol (480 eV, lengths × 1.0007) and RPBE (480 eV, lengths × 1.0174). Neighbours are an element's atoms up to 1.25 times as far as its nearest. A segregation energy is a form's energy less that of the guest's lowest form in the perfect crystal, so a negative one means that the interface binds it. Whether the guest would dissolve or precipitate isn't tested.", "known_errors": "In our tests on 6 cases at interfaces, twice the area moved the lowest segregation energy by 0.04 eV on average (8% of the mean size, and at most 0.11 eV), and the change in the work of separation by 0.07 eV on average (8% of the mean size, and at most 0.18 eV). Harder searches on other potentials found a form over 0.05 eV lower, in the bulk or at the interface, in none of 20 random cases, and on the faces in 4 of 20. None of those tests had a compound wire or SiO2. An added guest in a conducting compound has many forms. ", "lab_check": "Too few measurements could be compared to pass or fail our segregation energies at interfaces. Against the only one, a loosely measured enthalpy at Al's interface with Al₂O₃, r²SCAN bound the guest too weakly, by 57% of the measured size.", "clean_interface": {"method": "r²SCAN", "surface_cells_of_wire_and_partner": [8, 21], "angle_between_their_shortest_lattice_vectors_deg": 0.0, "wire_strain_percent": 0, "partner_principal_strains_percent": [-0.5, -1.5], "wire_thickness_A": 11.5, "partner_thickness_A": 10.9, "wire_atoms_in_a_full_layer": 32, "wire_atoms_added_at_the_interface": 0, "wires_outer_layers": [{"atoms": 32, "spacing_from_the_partners_first_layer_A": 2.45}], "pairs_across_the_interface": {"Co-N": {"shortest_A": 3.55}, "Co-Ta": {"shortest_A": 2.39, "within_3.55_A": {"pairs_per_nm2": 27.3, "mean_A": 2.94}}, "Si-N": {"shortest_A": 3.57}, "Si-Ta": {"shortest_A": 2.43, "within_3.37_A": {"pairs_per_nm2": 27.3, "mean_A": 2.88}}}, "work_of_separation_J_m2": 4.14, "work_of_parting_one_layer_within_the_wire_J_m2": 3.03, "doubts": ["Some of these results are doubtful; see the notes after them."], "found_by": "learned potentials' searches over translations and the number of the wire's formula units, with the lowest forms relaxed in r²SCAN. The orientation and termination were chosen, and the interface was kept sharp.", "notes_on_the_results": {"doubts": ["It has an electronic state 0.25 eV a cell below the one in which it was relaxed."]}}, "doubts": ["Some of these results are doubtful; see the notes after them."], "in_the_perfect_crystal": [{"form": "interstitial", "r²SCAN": {"nearest_site_of_the_clean_cell_A": 1.65, "guest_to_neighbours_A": {"Co": [1.65, 1.65, 1.65], "Si": [2.07, 2.07, 2.07, 2.31]}, "guest_Voronoi_volume_A3": 6.2, "largest_move_of_the_host_A": 0.09, "guest_Bader_charge_e": -0.28}}, {"form": "interstitial", "r²SCAN": {"nearest_site_of_the_clean_cell_A": 1.39, "guest_to_neighbours_A": {"Co": [1.44], "Si": [1.76, 1.76, 1.76]}, "guest_Voronoi_volume_A3": 6.5, "largest_move_of_the_host_A": 0.14, "guest_Bader_charge_e": -0.65, "above_the_lowest_eV": 1.13}}], "at_the_interface": [{"form": "interstitial, 0.3 Å from the plane, towards the TaN", "such_places_per_nm2": 0.65, "r²SCAN": {"nearest_site_of_the_clean_cell_A": 1.76, "guest_to_neighbours_A": {"Ta": [1.86, 1.87, 1.89], "Si": [2.22, 2.63]}, "guest_Voronoi_volume_A3": 9.5, "largest_move_of_the_host_A": 0.14, "guest_Bader_charge_e": -0.61, "segregation_energy_eV": -0.92}}, {"form": "interstitial, 0.4 Å from the plane, towards the TaN", "such_places_per_nm2": 0.65, "r²SCAN": {"nearest_site_of_the_clean_cell_A": 1.78, "guest_to_neighbours_A": {"Ta": [1.85, 1.9, 1.91], "Co": [2.33, 2.75, 2.76], "Si": [2.48, 3.01]}, "guest_Voronoi_volume_A3": 9.8, "largest_move_of_the_host_A": 0.11, "guest_Bader_charge_e": -0.6, "segregation_energy_eV": -0.92}}, {"form": "interstitial, 0.2 Å from the plane, towards the TaN", "such_places_per_nm2": 0.65, "r²SCAN": {"nearest_site_of_the_clean_cell_A": 1.8, "guest_to_neighbours_A": {"Co": [1.85], "Ta": [1.91, 1.92, 1.95], "Si": [2.5, 2.64]}, "guest_Voronoi_volume_A3": 9.0, "largest_move_of_the_host_A": 0.19, "guest_Bader_charge_e": -0.58, "segregation_energy_eV": -0.85}}, {"form": "interstitial, 0.5 Å from the plane, towards the TaN", "such_places_per_nm2": 0.65, "r²SCAN": {"nearest_site_of_the_clean_cell_A": 1.78, "guest_to_neighbours_A": {"Ta": [1.85, 1.87, 1.87], "Si": [2.33, 2.55], "Co": [2.53, 2.69, 2.95]}, "guest_Voronoi_volume_A3": 9.3, "largest_move_of_the_host_A": 0.15, "guest_Bader_charge_e": -0.6, "segregation_energy_eV": -0.84}}, {"form": "interstitial, 0.4 Å from the plane, towards the TaN", "such_places_per_nm2": 0.65, "r²SCAN": {"nearest_site_of_the_clean_cell_A": 1.75, "guest_to_neighbours_A": {"Ta": [1.85, 1.86, 1.92], "Si": [2.33, 2.61]}, "guest_Voronoi_volume_A3": 10.1, "largest_move_of_the_host_A": 0.48, "guest_Bader_charge_e": -0.62, "segregation_energy_eV": -0.8}}, {"form": "interstitial, on the plane", "such_places_per_nm2": 0.65, "r²SCAN": {"nearest_site_of_the_clean_cell_A": 1.74, "guest_to_neighbours_A": {"Ta": [1.86, 1.9, 2.03], "Si": [1.96], "N": [2.4], "Co": [2.56, 2.7, 2.86]}, "guest_Voronoi_volume_A3": 9.3, "largest_move_of_the_host_A": 0.23, "guest_Bader_charge_e": -0.53, "segregation_energy_eV": -0.69}}], "lowest_form": {"segregation_energy_eV": {"r²SCAN": -0.92, "PBEsol": -0.78, "RPBE": -0.85}, "agreement": "The methods agree on the sign. In r²SCAN, PBEsol and RPBE the interface binds the guest. They span 0.14 eV, or 15% of the largest."}, "cohesion": {"method": "The cell is parted between its two materials by 13 Å of vacuum, with a dipole correction, and relaxed. The change in the work of separation is the guest's energy on the faces less that in its lowest form at the interface (Rice and Wang's measure), so a positive one strengthens it and a negative one embrittles it. This is ideal brittle parting, with no plasticity, and it matters only as far as the guest gathers there. r²SCAN relaxed 9 of the potential's forms on the faces. The two materials stay joined at the cell's second interface.", "lab_check": "This sort missed its lab check, of the sign of a guest's effect on adhesion. With the guest in the lowest form that counted on either face, r²SCAN (in some cases r²SCAN+rVV10) had the right sign in 12 of 13 cases where it lowers a measured adhesion, and in 6 of 11 where it raises one (3 of 11 before we found values on oxides' faces unsound, and stopped counting them). With the guest kept on the wire's face those were 9 of 13 and 9 of 11. Most of the measurements are loose, and a bare face can be far more reactive than a real one.", "doubts": ["Some of these results are doubtful; see the notes after them."], "with_the_guest_on_the_face_of_the_wire": {"form": "added, 1.1 Å beyond the outermost plane of the face of CoSi", "r²SCAN": {"guest_to_neighbours_A": {"Co": [1.66], "Si": [1.67]}, "largest_move_of_the_host_A": 0.1, "guest_Bader_charge_e": -0.57, "change_in_work_function_eV": -0.03, "segregation_energy_eV": -1.26}, "change_in_work_of_separation_eV_per_guest": {"r²SCAN": -0.34, "PBEsol": -0.18, "RPBE": -0.22}, "at_this_coverage": {"r²SCAN": {"J_m2": -0.04, "percent_of_the_clean_work": -0.9}}, "agreement": "The methods agree on the sign. In r²SCAN, PBEsol and RPBE it lowers the work of this parting, which isn't the easiest. They span 0.16 eV, or 47% of the largest."}, "with_the_guest_on_the_face_of_the_other_material": {"form": "added, 1.1 Å beyond the outermost plane of the face of TaN", "r²SCAN": {"guest_to_neighbours_A": {"Ta": [1.99, 1.99, 1.99]}, "largest_move_of_the_host_A": 0.02, "guest_Bader_charge_e": -0.66, "change_in_work_function_eV": -0.01, "segregation_energy_eV": -2.37}, "change_in_work_of_separation_eV_per_guest": {"r²SCAN": -1.45, "PBEsol": -1.31, "RPBE": -1.31}, "at_this_coverage": {"r²SCAN": {"J_m2": -0.15, "percent_of_the_clean_work": -3.7}}, "agreement": "The methods agree on the sign. In r²SCAN, PBEsol and RPBE it lowers the work of separation of the interface. They span 0.14 eV, or 10% of the largest."}, "notes_on_the_results": {"doubts": ["In r²SCAN and RPBE, on the faces, the cell without the guest is magnetic, which may be an artefact.", "The clean CoSi parts more easily within itself, so this isn't where the joint would break, and its own atoms may also gain by staying on the other face."]}}, "structure": {"about": "The lowest form at the interface, relaxed in r²SCAN, in Å, from the guest outwards. The interface is normal to z.", "cell": [[8.764, 0.0, 0.0], [-4.382, 17.529, 0.0], [-0.312, -1.051, 22.454]], "atoms": "H 0.00 0.00 0.00; Ta 1.54 0.85 0.58; Ta -1.50 0.85 0.72; Ta 0.00 -1.79 0.61; Si -1.05 0.94 -1.72; Si 0.11 -1.30 -2.28; Co -1.99 -1.08 -1.42; N 0.03 1.66 2.10; N -1.44 -0.89 2.13; N 1.48 -0.87 2.12; Co 2.13 -1.16 -1.43; Co 1.04 0.89 -2.49; Ta 0.02 3.33 0.57; Ta -2.91 -1.80 0.71; Ta 2.96 -1.73 0.76; Si 3.09 0.95 -1.54; Si -1.17 -3.28 -1.40; Si 0.12 2.98 -2.33; Co -2.00 2.92 -1.50; Co -1.21 -0.05 -3.70; Ta 1.48 0.81 3.55; Ta -1.44 0.81 3.57; Ta 0.02 -1.69 3.58; N 2.95 1.64 2.11; Co 2.12 3.03 -1.48; N -2.91 1.68 2.16; N 0.02 -3.37 2.20; Co 0.99 -3.43 -2.23; Co -3.45 0.91 -2.25; Ta -4.32 0.75 0.67; Ta 1.49 -4.18 0.72; Ta -2.92 3.37 0.71; Ta 3.00 3.36 0.73; Ta -1.48 -4.26 0.88; Si 0.96 -0.02 -4.52; Si -2.12 -2.16 -3.55; Si 3.08 -3.38 -1.36; Si -2.12 2.15 -3.72; Si 2.34 -2.18 -3.57; Co 3.23 -0.09 -3.58; Ta 0.03 3.32 3.56; N -1.44 4.17 2.16; Si 4.47 -1.21 -1.63; Si 2.36 2.18 -3.72; N 1.49 4.16 2.15; Ta -2.90 -1.70 3.62; Ta 2.94 -1.70 3.62; Co 0.06 -2.26 -4.44; N 4.42 -0.87 2.18; N 2.94 -3.40 2.21; N -2.90 -3.41 2.26; Co 0.07 2.12 -4.59; Co -3.42 -3.38 -2.03; N 0.02 1.64 5.01; N -1.44 -0.86 5.04; N 1.48 -0.85 5.03; Si -1.13 5.01 -1.47; Si -4.28 3.01 -1.70; Si -3.45 -0.02 -4.42; Ta -2.90 3.33 3.59; Ta -4.36 0.81 3.58; Co -1.20 -4.40 -3.42; Ta 2.94 3.32 3.59; Co -1.23 4.28 -3.62; Ta 1.48 -4.20 3.65; Ta -1.44 -4.21 3.69; Co 1.01 5.21 -2.31; Si 0.11 -5.67 -1.96; N -2.90 1.64 5.02; N 2.94 1.65 5.02; Ta 1.44 5.83 0.68; Co -2.05 -5.57 -1.23; Si -1.25 0.81 -5.89; N 0.02 -3.36 5.09; Si 3.09 5.10 -1.41; Ta -1.42 5.92 0.83; Ta 4.43 -4.28 0.71; Co 2.23 -5.65 -1.25; Si 0.95 -4.41 -4.28; Co -2.13 -1.35 -5.75; Si 0.96 4.35 -4.45; Co 2.29 -1.36 -5.74; Co 3.22 4.26 -3.53; N -4.35 4.21 2.18; N 1.48 -5.86 2.22; Co 3.22 -4.45 -3.38; N -1.44 -5.92 2.25; Co -3.40 5.18 -2.15; Co -4.31 2.11 -4.56; Co 4.46 -2.26 -4.43; N -1.44 4.15 5.04; Ta 1.48 0.82 6.47; Ta -1.44 0.81 6.48; N 1.48 4.15 5.04; Ta 0.02 -1.69 6.48; Si 3.16 0.79 -5.87; Ta 0.04 -6.68 0.68; Si 0.13 -1.40 -6.59; N 4.40 -0.86 5.05; N -2.90 -3.37 5.11; N 2.94 -3.36 5.09; Si -1.26 -3.59 -5.67; Co 1.03 0.84 -6.73; Co -2.13 3.05 -5.83; Co 2.28 3.05 -5.83; Ta 1.49 5.82 3.63; Ta -1.44 5.83 3.64; N 0.04 6.67 2.22; Si -3.44 4.33 -4.39; Ta 4.40 -4.21 3.66; Ta 0.02 3.31 6.47; Ta -2.91 -1.70 6.51; Si 0.14 2.99 -6.70; Ta 2.94 -1.68 6.52; Ta 2.98 -6.67 0.86; Ta -4.33 5.94 0.67; Si 3.14 -3.61 -5.67; Si 4.48 -5.73 -1.73; Co 1.02 -3.54 -6.53; Si 0.12 7.29 -1.92; Co -3.38 0.85 -6.73; Co -2.06 7.20 -1.27; N -2.91 6.71 2.21; Ta 0.03 -6.70 3.67; Si -2.09 6.49 -3.53; Si -2.09 -6.58 -3.41; N 4.43 -5.89 2.28; Si 2.35 6.52 -3.53; Co 2.30 7.34 -1.27; Si 2.32 -6.61 -3.43; Co 0.06 6.46 -4.41; Ta -2.90 3.30 6.48; Ta -4.37 0.81 6.46; N -4.36 4.15 5.05; Ta 2.94 3.31 6.50; Si -1.24 5.18 -5.82; Ta 1.48 -4.18 6.55; Co 0.06 -6.66 -4.27; N 1.48 -5.86 5.12; Ta -1.44 -4.20 6.58; N -1.44 -5.87 5.15; Co -1.16 -0.10 -7.97; N 0.02 1.64 7.90; Si -1.25 -7.86 -1.31; Si 5.33 -4.39 -4.20; N -1.46 -0.84 7.91; N 1.49 -0.81 7.92; Si 4.50 -1.40 -6.60; Ta -4.36 5.83 3.62; Ta 2.95 -6.70 3.70; Co 0.98 -7.89 -2.07; Co -2.13 -5.73 -5.54; Co 2.27 -5.75 -5.56; Ta 0.04 8.32 0.69; N 0.03 6.65 5.09; Si 3.16 5.18 -5.79; Si -4.24 3.00 -6.69; Si -2.07 -2.24 -7.93; Co 1.01 5.23 -6.67; N -2.91 1.62 7.87; N 2.93 1.66 7.90; Co 3.21 -0.10 -7.99; Si 2.34 -2.27 -7.98; Si 0.14 -5.79 -6.40; Si -2.05 2.16 -8.11; N 0.03 -8.34 2.26; N 0.02 -3.34 7.97; Si 2.34 2.16 -8.09; Si -4.25 7.38 -1.81; Si 3.11 -8.05 -1.31; Ta -1.43 5.81 6.52; N -2.90 6.65 5.08; Ta 1.49 5.82 6.54; Si 0.99 -0.08 -8.83; Co -4.31 6.46 -4.39; Ta 4.40 -4.20 6.56; Ta -2.89 8.44 0.75; N 4.41 -5.87 5.14; Ta 5.85 -6.77 0.77; Co -1.17 -4.48 -7.74; N -1.45 4.12 7.90; Co 0.12 -2.31 -8.74; Co 4.45 -6.67 -4.28; N 1.49 4.15 7.96; N -4.36 -0.87 7.94; Ta 0.03 8.33 3.67; N -5.82 6.65 2.21; N 2.94 -3.31 7.97; N -2.91 -3.36 7.98; Co -3.38 5.24 -6.68; Co 0.09 2.08 -8.92; N 2.95 -8.37 2.25; Co -1.18 4.33 -7.98; Co 5.38 -3.54 -6.52; Co -1.20 8.63 -3.40; Ta 0.03 -6.70 6.59; Ta 0.00 -1.60 9.30; Si -3.43 -0.04 -8.83; Co 3.19 -4.50 -7.76; Co -2.12 7.40 -5.65; Ta 1.47 0.91 9.39; Ta -2.90 8.34 3.67; Co 2.27 7.41 -5.64; Ta -1.45 0.80 9.45; Co 3.22 4.33 -7.99; Ta 5.87 -6.71 3.70; Si 0.95 8.70 -4.22; Si 4.50 -5.80 -6.42; Ta -4.36 5.81 6.50; Co 5.35 -7.89 -2.05; Si 1.00 -4.46 -8.62; N 0.02 -8.37 5.14; Si 0.13 7.35 -6.52; Si -1.24 -7.99 -5.61; Ta 2.94 -6.70 6.58; Ta -0.01 3.33 9.31; Si 0.96 4.39 -8.84; N -4.36 4.10 7.93; N 1.50 -5.82 8.00; Ta -2.87 -1.69 9.44; Ta 2.91 -1.59 9.48; N -1.44 -5.86 8.06; Co -4.30 2.12 -8.95; Co 4.44 -2.33 -8.83; N -5.82 6.65 5.10; Ta -5.83 8.35 0.88; N 2.95 -8.37 5.13; Si 3.14 -7.99 -5.62; Si -3.43 8.70 -4.23; Ta -4.36 0.82 9.27; Co 1.01 -7.93 -6.48; Ta -2.88 3.23 9.41; N 0.03 6.61 7.98; Co -2.09 -1.37 -10.07; Si -2.07 -6.62 -7.74; Ta 1.48 -4.12 9.44; Si -3.39 4.41 -8.85; Ta 2.93 3.33 9.49; N 5.88 -8.38 2.29; Si -1.20 0.72 -10.43; Si 2.33 -6.63 -7.85; Ta -1.43 -4.17 9.57; Co 2.31 -1.40 -10.20; Si 2.33 6.56 -7.94; Si -2.06 6.58 -8.03; Ta 0.03 8.32 6.57; Si -4.23 7.37 -6.51; N -2.89 6.61 7.92; Si -1.22 -3.62 -10.04; Ta -5.82 8.33 3.70; Co -5.56 8.65 -3.37; Co 0.10 -6.64 -8.58; N 4.40 -5.88 8.06; Co -2.06 3.12 -10.26; Co 2.30 3.12 -10.21; Si 3.16 0.84 -10.48; Ta -2.90 8.32 6.56; Co 0.05 6.52 -8.86; Si 5.28 -4.41 -8.60; Si 0.09 -1.60 -10.90; Ta 5.87 -6.71 6.63; Co 0.99 0.67 -11.06; Ta -1.45 5.73 9.46; Ta 4.37 -4.17 9.40; Ta 1.49 5.84 9.47; Si 0.18 2.97 -10.99; N 5.87 -8.37 5.15; Co 0.90 -3.74 -10.82; Co -2.17 -5.70 -9.78; Ta 0.05 -6.69 9.43; Co 5.38 -7.94 -6.48; Co -3.39 0.80 -11.05; N 0.03 -8.41 8.04; Si 3.18 -3.60 -10.66; Co -1.19 8.68 -7.78; Ta -4.31 5.76 9.31; Co 2.34 -5.70 -10.04; Co -4.28 6.57 -8.82; Co 4.42 -6.69 -8.68; Si -1.20 5.28 -10.56; N -5.81 6.64 7.98; N 2.93 -8.37 7.99; Si 4.57 -1.46 -10.93; Si 3.16 5.32 -10.29; Ta 2.91 -6.75 9.49; Ta -2.86 -6.70 9.62; Si -0.15 -5.71 -10.64; Ta -5.82 8.32 6.60; Si -4.23 3.16 -10.98; Co 1.06 5.36 -11.02; Si 0.93 8.76 -8.65; Ta 0.00 8.29 9.43; Co 5.51 -3.58 -10.84; Co 2.28 7.52 -9.99; Si -1.21 -7.89 -9.97; Co -3.45 5.44 -11.03; Si -3.36 8.78 -8.69; Ta -2.88 8.22 9.46; Co -2.08 7.58 -10.25; Co -5.55 8.69 -7.78; Si 4.57 -5.68 -10.74; N 5.87 -8.38 8.07; Si 0.19 7.61 -10.89; Co 0.89 -7.67 -10.83; Si 3.18 -7.79 -10.66; Ta -5.80 8.27 9.59; Si -4.36 7.70 -10.85; Co 5.55 -7.77 -10.81"}, "notes_on_the_results": {"doubts": ["r²SCAN gives CoSi moments here that are probably that functional's error, and which have moved its values at such interfaces by up to about 30%. So the other methods are the better guide.", "In r²SCAN, at the interface, the cell without the guest is magnetic, which may be an artefact."]}, "run_times": ["relaxations with the learned potential PET-MAD, which propose the guest's sites, 3 runs (128 to 307 atoms): 167 to 1,266 s each on 16 vCPUs (AMD EPYC, Intel Xeon).", "r²SCAN relaxation, 4 runs (128 to 129 atoms): 131 to 432 s each on 8 vCPUs (AMD EPYC, Intel Xeon).", "r²SCAN single point, with a search for lower electronic states, in the DFT code, 12 runs (128 to 308 atoms): 32 to 782 s each on one H200.", "r²SCAN single point, with a search for lower electronic states, in the DFT code, 2 runs (129 atoms): 524 to 620 s each on 16 vCPUs (AMD EPYC).", "PBEsol stresses of the perfect crystal, for its lattice, in the DFT code (8 atoms): 11 s on 16 vCPUs (AMD EPYC).", "PBEsol single point, with a search for lower electronic states, in the DFT code (129 atoms): 245 s on 16 vCPUs (Intel Xeon).", "PBEsol single point, with a search for lower electronic states, in the DFT code, 6 runs (128 to 308 atoms): 21 to 107 s each on one H200.", "RPBE stresses of the perfect crystal, for its lattice, in the DFT code (8 atoms): 11 s on 16 vCPUs (AMD EPYC).", "RPBE single point, with a search for lower electronic states, in the DFT code (129 atoms): 238 s on 16 vCPUs (AMD EPYC).", "RPBE single point, with a search for lower electronic states, in the DFT code (128 atoms): 24 s on one H100.", "r²SCAN relaxation, 15 runs (307 to 308 atoms): 26 to 319 s each on one H200.", "r²SCAN relaxation, 6 runs (308 atoms): 1,040 to 2,423 s each on 16 vCPUs (AMD EPYC, Intel Xeon).", "r²SCAN single point, with a search for lower electronic states, in the DFT code, in which at least one calculation stopped for want of memory (308 atoms): 4,469 s on 60 vCPUs (Intel Xeon).", "RPBE single point, with a search for lower electronic states, in the DFT code, 5 runs (307 to 308 atoms): 64 to 142 s each on one H200."]}